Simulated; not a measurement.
{"formula": "NbCo3", "space_group": "P6_3/mmc", "property": "relaxed structure and formation energy", "method": {"name": "r²SCAN", "program": "dft", "known_error": "On magnetic metals in our tests, it missed measured formation enthalpies by 0.08 eV per atom and volumes by 2% on average. Its competing phases and elements may have used one too. Put on one zero, their energies agreed within 0.13 meV per atom in nine of ten, but about one magnetic run in fifty ended in another state."}, "notes": ["A learned potential took the relaxation's first steps, and DFT finished it. No distortion of lower symmetry was looked for, except any that an order of spins or orbitals brings, so the crystal may be unstable against one.", "The hull is built from a list of measured and predicted phases of these elements, in the same method. Most of those were relaxed by a learned potential and then loosely by DFT, which in a few left the potential's cell as it was.", "In our tests the cohesive energies of 22 transition metals missed by 0.4 eV per atom on average, and a compound carries its elements' errors in proportion.", "The states at the Fermi level are averaged over about 0.1 eV.", "The formation energy is relative to bcc Nb and ferromagnetic fcc Co (lower in r²SCAN than its usual form).", "The relaxed crystal is itself among the listed phases, one from the Materials Project.", "r²SCAN puts the magnetic metals Cr, Fe and Co too low in energy beside many of their compounds, so one that has been made can seem unstable, most of all where that element is among its competing phases. In our tests, the formation energies of CoSb, Co₂P, Zr₂Co, HfCo₂, FeGe, FeSi and Cr₃Si lay about 0.1 to 0.2 eV per atom above measured ones, but those of Pt's alloys with Cr or Fe (CrPt₃, FePt, FePt₃ and Fe₃Pt) lay about as far below.", "r²SCAN can give a metal moments that are too large, or that the real one lacks, and can choose the wrong order."], "caution": "Some of these results are doubtful; see the notes after them.", "values": {"formation_energy_eV_per_atom": -0.024, "energy_above_hull_meV_per_atom": 40, "cohesive_energy_eV_per_atom": 5.18, "band_gap_eV": 0.0, "states_at_fermi_level_per_eV_per_atom": 0.63, "unenhanced_sommerfeld_coefficient_mJ_per_K2_per_mol_of_atoms": 1.48, "density_g_per_cm3": 9.28, "volume_Å3_per_atom": 12.06, "magnetic_order": "antiferromagnetic", "kind_of_order_is_decided_in_this_method": true, "net_moment_μB_per_formula_unit": 0.0, "dimensions_of_bonding": 3, "is_polar": false, "nearest_neighbours_Å": {"Co–Co": 2.46, "Nb–Co": 2.57}, "neighbours": {"Nb": "12 Co (6 at 2.57 and 6 at 2.61 Å) [anticuboctahedron]", "Co": "8 Co (2 at 2.46, 4 at 2.54 and 2 at 2.68 Å) and 4 Nb (2 at 2.57 and 2 at 2.61 Å) [anticuboctahedron]"}, "shortest_distances_of_other_pairs_Å": {"Nb–Nb": 3.64}, "lowest_mixture_of_other_formulas": [{"formula": "NbCo", "space_group": "Pm-3m", "share_of_atoms": 0.5, "formation_energy_eV_per_atom": -0.127, "structure_is_from": "the Materials Project"}, {"formula": "Co", "share_of_atoms": 0.5}], "energy_above_that_mixture_meV_per_atom": 40}, "measured": ["Measured on NbCo3 (phase not stated): formation enthalpy -14.1 kcal/mol (298 K).", "Measured on NbCo3 (phase not stated): formation enthalpy -14.1 kcal/mol, or -0.153 eV/atom (298 K).", "Measured on Co3Nb (C15, Fd-3m): saturation moment per atom 0.128 μB."], "structure": {"cell": {"a": 5.147, "c": 4.207}, "sites": [["Nb", "2c", "1/3", "2/3", 0.25], ["Co", "6h", 0.8405, 0.681, 0.25]], "relaxed_in": "r²SCAN", "before_relaxation": {"source": "a calculated one from the Materials Project", "space_group": "P6_3/mmc", "cell": {"a": 5.142, "c": 4.118}, "sites": [["Nb", "2c", "1/3", "2/3", 0.25], ["Co", "6h", 0.8431, 0.6862, 0.25]]}}, "notes_on_the_results": {"notes": ["Another structure of this formula, one from the Materials Project in space group P6_3mc, lies 10 meV per atom below the crystal. That structure has a formation energy of −0.034 eV per atom and 12.6 Å³ per atom, and is listed with 24 atoms in its primitive cell. On its own mesh of k-points, that structure's gap is zero in r²SCAN. The Materials Project or the COD lists a sample in that space group.", "In its magnetic order, a distortion strains the crystal by up to 0.3% and shifts atoms by up to 0.02 Å, which is averaged out in the structure that is given."]}, "run_times": {"relaxation_and_ground_state": ["r²SCAN single point, 3 runs (8 atoms, spin-polarised): from 19 s (150 k-points) to 53 s (640 k-points, light settings) on 4 vCPUs (AMD EPYC), summing to 1.7 min.", "r²SCAN single point, 8 runs (8 atoms, 640 k-points, spin-polarised, light settings): 82 s to 2.6 min each on 16 vCPUs (AMD EPYC), summing to 16 min.", "r²SCAN single point (16 atoms, 384 k-points, spin-polarised, light settings): 8.8 min on 32 vCPUs (Intel Xeon).", "r²SCAN relaxation, 4 runs (spin-polarised): from 7 s (8 atoms, 441 k-points, 6 steps) to 26 s (8 atoms, 576 k-points, 7 steps) on 16 vCPUs (AMD EPYC), summing to 74 s.", "r²SCAN single point, 16 runs (8 atoms): from 6 s (640 k-points, light settings) to 42 s (640 k-points, spin-polarised, light settings) on 4 vCPUs (AMD EPYC), summing to 7.0 min.", "r²SCAN single point, 12 runs (spin-polarised): from 9 s (16 atoms, 320 k-points, light settings) to 53 s (8 atoms, 1,200 k-points) on 16 vCPUs, summing to 4.6 min.", "r²SCAN single point, with its SCF unconverged, 5 runs (8 atoms, 640 k-points, spin-polarised, light settings): 6.5 to 7.8 min each on 4 vCPUs (AMD EPYC), summing to 35 min.", "r²SCAN single point, with its SCF unconverged (16 atoms, 384 k-points, spin-polarised, light settings): 14 min on 16 vCPUs (Intel Xeon).", "r²SCAN single point with band energies (16 atoms, 600 k-points, bands at 210 k-points, spin-polarised): 43 s on 16 vCPUs (AMD EPYC).", "Together these used 17 vCPU-hours."]}}